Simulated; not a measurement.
{"material": "LaCu₂ on CdTe(110)", "family": "metallic compounds on III–V and II–VI semiconductors", "design": {"semiconductor": "CdTe", "face": "(110)", "contact": "LaCu2"}, "name": "LaCu₂ on CdTe(110)", "semiconductor": "CdTe", "semiconductor_face": "(110)", "contact": "LaCu2", "contact_structure": "relaxed from COD 1524225", "contact_space_group": "P6/mmm", "spin": "none, so any magnetic order is left out", "terminating_element": null, "segregated_element": null, "method": "Periodic cells of alternating semiconductor and contact, each with two interfaces and its own orientation of the contact, which takes the strain. The learned potential PET-MAD chose each cell's endings and arrangement. Our DFT code then relaxed all but the semiconductor's middle in r²SCAN (PAW, 480 eV). A barrier joins r²SCAN's Fermi level to the bulk's HSE06 band edges through the electrostatic potential in that middle, with spin–orbit coupling in the valence edge. It and the interface energy are means of the cell's two interfaces. The interface energy is against the bulk semiconductor and the strained contact, whose strain energy is the learned potential's, at the chemical potentials given, which are in the middle of any range that is left free, and against the pure element for any added atoms. That with no reservoir has each cell at the potentials that favour it least, of those that the two crystals allow. A relaxation has settled once its forces are under 0.12 eV/Å and the next step promises under 0.03 eV, or once they are under 0.35 eV/Å and two steps have gained under 0.03 eV.", "check_against_measurements": {"summary": "This method failed its comparison with measurements on such contacts. Against 47 published barriers of cleanly laid contacts on III–V crystals, nearly all pure metals and two on an antimony-covered face, it was 0.30 eV off (root mean square), and 0.19 eV too low on average. The difference between two contacts on one crystal was 0.22 eV off, which is worse than the 0.17 eV of predicting none, though the difference between two semiconductors under one metal did beat that. These compounds, the ordered alloys and interface energies are unchecked. So these values are this method's, and aren't known to be a real contact's.", "properties": {}}, "notes": ["every interface is clean and at 0 K; the search lets the outer 3 to 4 Å of each crystal mix, which for a reactive metal can take up most or all of the contact, as that may be only 11 Å thick", "the search is short and can miss the lowest arrangement, and the barriers have no image lowering or band bending", "the k-mesh is shifted to leave out the zone's centre, so states at a band's very edge aren't sampled; a negative barrier means that the Fermi level lies in the band, and its size is rough", "VASP supplied the band edges' small steps from the k-mesh to the true extrema, and the spin–orbit shift", "the comparison with measurements above has no II–VI crystal; in a separate one, electron barriers on ZnS, ZnTe and CdTe were nearly 0.4 eV too low"], "caution": "Some of these results are doubtful; see the notes after them.", "electron_barrier_eV": -0.09, "hole_barrier_eV": 1.33, "hse06_band_gap_eV": 1.24, "interface_energy_J_per_m2": -1.11, "interface_energy_with_no_reservoir_J_per_m2": -0.78, "values_are": "means over the cells", "cells_without_a_result": 0, "barrier_standard_error_eV": 0.2, "barrier_standard_error_is": "from these cells' scatter", "chemical_potentials_against_the_elements_eV": {"Cd": -0.57, "Te": -0.57, "La": -0.3, "Cu": -0.15}, "cells": [{"contact_face": "(10-10)", "contact_strains_percent": [-1.9, -6.6], "area_angstrom2": 91.3, "formula": "Cd36Cu36La28Te39", "electron_barrier_eV": 0.11, "hole_barrier_eV": 1.13, "interface_energy_J_per_m2": -1.2, "rough_electron_barriers_at_the_semiconductors_upper_and_lower_faces_from_the_field_in_its_middle_eV": [0.18, 0.04], "k_mesh": [4, 2, 1], "largest_force_eV_per_angstrom": 0.079, "relaxation_settled": true, "thickest_mixed_layer_angstrom": 3.0, "contact_atoms": 64, "contact_atoms_over_3.6_angstrom_from_the_semiconductors": 38, "structure_from_the_learned_potential": {"lattice_angstrom": [[4.639, 6.561, 0.0], [-9.278, 6.561, 0.0], [-4.984, -1.039, 43.645]], "species": ["Cu", "Cu", "Cu", "Cu", "Cu", "Cu", "Cu", "Cu", "Cu", "Cu", "Cu", "Cu", "La", "La", "La", "La", "La", "Te", "La", "Cd", "Te", "Te", "Cd", "Te", "Cd", "La", "La", "Cd", "Te", "Te", "Cd", "Te", "Te", "Te", "Cd", "Cd", "Cd", "Te", "Te", "Te", "Cd", "Cd", "Cd", "Te", "Te", "Te", "Cd", "Cd", "Cd", "Te", "Te", "Te", "Cd", "Cd", "Cd", "Te", "Te", "Te", "Cd", "Cd", "Cd", "Te", "Te", "Te", "Cd", "Cd", "Cd", "Te", "Te", "Te", "Cd", "Cd", "Cd", "Te", "Te", "Te", "Cd", "Cd", "Cd", "Cd", "Cd", "Te", "Te", "Te", "Cd", "Cd", "Te", "Cd", "Cd", "La", "La", "Te", "Te", "Te", "Te", "Te", "Cd", "La", "La", "La", "La", "La", "La", "Cu", "Cu", "Cu", "Cu", "Cu", "Cu", "Cu", "Cu", "Cu", "Cu", "Cu", "Cu", "La", "La", "La", "La", "La", "La", "Cu", "Cu", "Cu", "Cu", "Cu", "Cu", "Cu", "Cu", "Cu", "Cu", "Cu", "Cu", "La", "La", "La", "La", "La", "La"], "cartesian_positions_angstrom": [[-4.185, 6.497, -19.081], [-7.373, 8.705, -18.894], [-4.989, 12.058, -18.794], [-1.777, 9.775, -18.81], [1.244, 7.628, -18.71], [-2.52, 5.373, -17.657], [-6.191, 10.344, -17.595], [-0.269, 6.104, -17.575], [-2.492, 2.995, -17.481], [-2.8, 7.835, -17.564], [-4.889, 4.71, -17.483], [-8.537, 7.162, -17.372], [-5.694, 7.403, -16.786], [-3.354, 10.737, -16.439], [0.191, 3.498, -16.338], [2.742, 6.522, -16.184], [-0.351, 8.716, -16.206], [-6.147, 9.982, -14.891], [-2.827, 5.921, -14.858], [-8.194, 7.261, -14.628], [-2.326, 2.739, -14.426], [0.237, 6.019, -14.14], [-5.94, 5.436, -14.02], [-2.406, 9.099, -13.639], [0.274, 2.569, -12.481], [-5.216, 8.598, -12.028], [0.302, 8.487, -11.925], [-7.887, 6.316, -11.987], [-3.935, 5.255, -11.749], [3.554, 5.126, -11.46], [-0.795, 4.884, -11.354], [-2.378, 8.555, -9.592], [-2.439, 1.84, -9.325], [-6.934, 7.952, -9.351], [-0.056, 6.507, -9.246], [4.367, 6.498, -9.124], [-4.375, 6.55, -9.106], [-4.643, 4.887, -6.922], [-4.68, 11.41, -6.896], [0.032, 4.895, -6.947], [-2.342, 9.789, -7.015], [-6.964, 9.729, -7.028], [-2.31, 3.305, -6.894], [-2.32, 8.201, -4.639], [-6.959, 8.201, -4.639], [-2.32, 1.64, -4.639], [-4.639, 6.561, -4.639], [-9.278, 6.561, -4.639], [0.0, 6.561, -4.639], [-4.639, 4.92, -2.32], [-4.639, 11.481, -2.32], [0.0, 4.92, -2.32], [-2.32, 9.841, -2.32], [-6.959, 9.841, -2.32], [-2.32, 3.28, -2.32], [-2.32, 8.201, 0.0], [-6.959, 8.201, 0.0], [-2.32, 1.64, 0.0], [-4.639, 6.561, 0.0], [-9.278, 6.561, 0.0], [0.0, 6.561, 0.0], [-4.639, 4.92, 2.32], [-4.639, 11.481, 2.32], [0.0, 4.92, 2.32], [-2.32, 9.841, 2.32], [-6.959, 9.841, 2.32], [-2.32, 3.28, 2.32], [-2.32, 8.201, 4.639], [-6.959, 8.201, 4.639], [-2.32, 1.64, 4.639], [-4.639, 6.561, 4.639], [-9.278, 6.561, 4.639], [0.0, 6.561, 4.639], [-4.646, 4.854, 6.942], [-4.507, 11.354, 6.835], [-0.039, 5.015, 7.037], [-2.217, 9.622, 7.077], [-7.006, 9.979, 6.858], [-2.259, 3.254, 6.952], [0.1, 0.279, 8.66], [-4.693, 6.433, 9.238], [-2.273, 1.622, 9.304], [-2.361, 8.108, 9.537], [-6.919, 8.569, 9.393], [-0.604, 5.63, 9.82], [-2.922, 4.519, 11.232], [-4.382, 12.097, 11.287], [1.776, 5.439, 11.336], [-5.91, 5.141, 11.367], [-0.187, 2.442, 11.614], [-4.581, 8.942, 11.753], [-1.843, 10.038, 13.642], [2.086, 7.494, 13.612], [-3.8, 6.613, 13.84], [-6.963, 8.675, 13.96], [-0.59, 4.424, 14.077], [-4.527, 11.994, 14.158], [-3.489, 3.717, 15.117], [-0.977, 7.297, 15.244], [-6.327, 5.989, 15.898], [1.999, 4.973, 15.881], [-4.14, 9.199, 15.944], [-0.32, 1.746, 15.966], [-1.144, 4.708, 16.857], [-4.484, 12.028, 16.906], [-3.271, 6.21, 16.907], [-1.264, 9.743, 17.063], [-6.854, 8.758, 17.125], [1.467, 7.816, 17.045], [0.388, 6.016, 18.236], [-2.575, 8.114, 18.261], [-1.883, 2.873, 18.271], [-4.82, 4.947, 18.285], [-5.681, 10.458, 18.329], [-8.021, 7.071, 18.341], [-5.31, 7.669, 19.634], [-2.986, 10.939, 19.6], [0.851, 3.314, 19.602], [3.167, 6.601, 19.593], [-2.203, 5.486, 19.599], [0.102, 8.757, 19.549], [-4.859, 4.952, 20.842], [-2.591, 8.168, 20.836], [-8.005, 7.158, 20.853], [-5.728, 10.393, 20.848], [-1.872, 2.791, 20.854], [0.45, 6.052, 20.834], [-3.709, 6.556, 22.309], [-1.399, 9.835, 22.113], [-6.814, 8.744, 22.284], [-4.558, 12.059, 22.144], [-0.77, 4.481, 22.278], [1.586, 7.701, 22.228], [-4.081, 9.291, 23.505], [-6.418, 6.001, 23.473], [1.964, 4.916, 23.436], [-0.311, 1.712, 23.435], [-1.095, 7.19, 23.616], [-3.408, 3.859, 23.573]]}, "structure_relaxed_in_r2scan": {"lattice_angstrom": [[4.639, 6.561, 0.0], [-9.278, 6.561, 0.0], [-4.999, -1.067, 43.721]], "species": ["Cu", "Cu", "Cu", "Cu", "Cu", "Cu", "Cu", "Cu", "Cu", "Cu", "Cu", "Cu", "La", "La", "La", "La", "La", "Te", "La", "Cd", "Te", "Te", "Cd", "Te", "Cd", "La", "La", "Cd", "Te", "Te", "Cd", "Te", "Te", "Te", "Cd", "Cd", "Cd", "Te", "Te", "Te", "Cd", "Cd", "Cd", "Te", "Te", "Te", "Cd", "Cd", "Cd", "Te", "Te", "Te", "Cd", "Cd", "Cd", "Te", "Te", "Te", "Cd", "Cd", "Cd", "Te", "Te", "Te", "Cd", "Cd", "Cd", "Te", "Te", "Te", "Cd", "Cd", "Cd", "Te", "Te", "Te", "Cd", "Cd", "Cd", "Cd", "Cd", "Te", "Te", "Te", "Cd", "Cd", "Te", "Cd", "Cd", "La", "La", "Te", "Te", "Te", "Te", "Te", "Cd", "La", "La", "La", "La", "La", "La", "Cu", "Cu", "Cu", "Cu", "Cu", "Cu", "Cu", "Cu", "Cu", "Cu", "Cu", "Cu", "La", "La", "La", "La", "La", "La", "Cu", "Cu", "Cu", "Cu", "Cu", "Cu", "Cu", "Cu", "Cu", "Cu", "Cu", "Cu", "La", "La", "La", "La", "La", "La"], "cartesian_positions_angstrom": [[-4.168, 6.496, -19.122], [-7.323, 8.7, -18.895], [-4.997, 12.056, -18.834], [-1.729, 9.79, -18.852], [1.251, 7.68, -18.792], [-2.419, 5.415, -17.715], [-6.219, 10.386, -17.596], [-0.158, 6.106, -17.633], [-2.521, 3.049, -17.614], [-2.8, 7.866, -17.601], [-4.788, 4.717, -17.493], [-8.472, 7.126, -17.414], [-5.597, 7.403, -16.689], [-3.324, 10.739, -16.491], [0.127, 3.52, -16.304], [2.763, 6.611, -16.18], [-0.34, 8.738, -16.218], [-6.158, 10.081, -14.915], [-2.874, 5.97, -14.893], [-8.2, 7.213, -14.682], [-2.383, 2.792, -14.298], [0.218, 6.076, -14.155], [-5.974, 5.364, -14.042], [-2.528, 9.087, -13.658], [0.18, 2.427, -12.537], [-5.416, 8.42, -12.166], [0.151, 8.532, -11.894], [-7.993, 6.183, -12.036], [-4.108, 5.315, -11.764], [3.537, 4.92, -11.319], [0.391, 4.857, -11.319], [-2.376, 8.463, -9.51], [-2.43, 1.861, -9.354], [-7.051, 7.942, -9.345], [-0.122, 6.526, -9.227], [4.284, 6.484, -9.086], [-4.515, 6.566, -9.128], [-4.642, 4.893, -6.914], [-4.691, 11.386, -6.86], [0.017, 4.906, -6.928], [-2.327, 9.798, -7.016], [-6.993, 9.728, -7.058], [-2.307, 3.292, -6.936], [-2.32, 8.201, -4.639], [-6.959, 8.201, -4.639], [-2.32, 1.64, -4.639], [-4.639, 6.561, -4.639], [-9.278, 6.561, -4.639], [0.0, 6.561, -4.639], [-4.639, 4.92, -2.32], [-4.639, 11.481, -2.32], [0.0, 4.92, -2.32], [-2.32, 9.841, -2.32], [-6.959, 9.841, -2.32], [-2.32, 3.28, -2.32], [-2.32, 8.201, 0.0], [-6.959, 8.201, 0.0], [-2.32, 1.64, 0.0], [-4.639, 6.561, 0.0], [-9.278, 6.561, 0.0], [0.0, 6.561, 0.0], [-4.639, 4.92, 2.32], [-4.639, 11.481, 2.32], [0.0, 4.92, 2.32], [-2.32, 9.841, 2.32], [-6.959, 9.841, 2.32], [-2.32, 3.28, 2.32], [-2.32, 8.201, 4.639], [-6.959, 8.201, 4.639], [-2.32, 1.64, 4.639], [-4.639, 6.561, 4.639], [-9.278, 6.561, 4.639], [0.0, 6.561, 4.639], [-4.654, 4.838, 6.923], [-4.528, 11.35, 6.804], [-0.065, 5.055, 7.036], [-2.238, 9.604, 7.125], [-7.049, 10.029, 6.836], [-2.246, 3.251, 6.99], [0.034, 0.275, 8.634], [-4.697, 6.458, 9.215], [-2.34, 1.57, 9.295], [-2.409, 8.156, 9.574], [-6.95, 8.535, 9.277], [-0.652, 5.6, 9.934], [-2.974, 4.4, 11.241], [-4.154, 12.187, 11.267], [1.898, 5.234, 11.355], [-5.826, 5.11, 11.353], [-0.161, 2.502, 11.55], [-4.765, 9.094, 11.738], [-1.812, 10.032, 13.675], [2.078, 7.524, 13.66], [-3.791, 6.679, 13.756], [-7.039, 8.603, 13.928], [-0.586, 4.457, 14.045], [-4.551, 11.946, 14.1], [-3.469, 3.804, 15.137], [-0.973, 7.284, 15.284], [-6.331, 5.992, 15.867], [2.042, 4.952, 15.84], [-4.177, 9.193, 15.913], [-0.291, 1.778, 15.94], [-1.124, 4.728, 16.918], [-4.477, 12.04, 16.87], [-3.264, 6.232, 16.969], [-1.255, 9.736, 17.054], [-6.845, 8.755, 17.116], [1.461, 7.851, 17.036], [0.412, 6.054, 18.23], [-2.545, 8.128, 18.269], [-1.918, 2.902, 18.274], [-4.775, 4.899, 18.271], [-5.669, 10.455, 18.321], [-8.011, 7.078, 18.327], [-5.305, 7.652, 19.607], [-2.977, 10.934, 19.569], [0.862, 3.334, 19.619], [3.188, 6.616, 19.556], [-2.183, 5.496, 19.699], [0.114, 8.75, 19.628], [-4.88, 4.954, 20.853], [-2.608, 8.195, 20.858], [-7.997, 7.133, 20.838], [-5.714, 10.396, 20.841], [-1.851, 2.774, 20.875], [0.489, 6.036, 20.85], [-3.702, 6.549, 22.336], [-1.417, 9.847, 22.183], [-6.852, 8.763, 22.273], [-4.56, 12.058, 22.153], [-0.741, 4.453, 22.34], [1.614, 7.682, 22.282], [-4.117, 9.302, 23.458], [-6.44, 6.029, 23.464], [1.979, 4.918, 23.5], [-0.303, 1.674, 23.505], [-1.061, 7.188, 23.647], [-3.41, 3.832, 23.625]]}}, {"contact_face": "(10-11)", "contact_strains_percent": [5.9, -6.6], "area_angstrom2": 91.3, "formula": "Cd37Cu40La26Te39", "electron_barrier_eV": -0.28, "hole_barrier_eV": 1.52, "interface_energy_J_per_m2": -1.02, "rough_electron_barriers_at_the_semiconductors_upper_and_lower_faces_from_the_field_in_its_middle_eV": [-0.43, -0.14], "k_mesh": [4, 2, 1], "largest_force_eV_per_angstrom": 0.037, "relaxation_settled": true, "thickest_mixed_layer_angstrom": 3.8, "contact_atoms": 66, "contact_atoms_over_3.6_angstrom_from_the_semiconductors": 34, "structure_from_the_learned_potential": {"lattice_angstrom": [[4.639, 6.561, 0.0], [-9.278, 6.561, 0.0], [3.785, -3.375, 44.243]], "species": ["Cu", "Cu", "Cu", "Cu", "La", "La", "La", "La", "Cu", "Cu", "Cu", "Cu", "Cu", "Cu", "Cd", "La", "Cu", "Te", "Cu", "Te", "Cd", "Te", "Cd", "La", "La", "Cd", "Cd", "La", "La", "Te", "Te", "Cd", "Te", "Te", "Te", "Cd", "Cd", "Te", "Cd", "Te", "Te", "Te", "Cd", "Cd", "Cd", "Te", "Te", "Te", "Cd", "Cd", "Cd", "Te", "Te", "Te", "Cd", "Cd", "Cd", "Te", "Te", "Te", "Cd", "Cd", "Cd", "Te", "Te", "Te", "Cd", "Cd", "Cd", "Te", "Te", "Te", "Cd", "Cd", "Cd", "Te", "Te", "Te", "Cd", "Cd", "Cd", "Cd", "Cd", "Cd", "Te", "Te", "Te", "Te", "Te", "Te", "Cd", "La", "La", "La", "Te", "La", "Cd", "Cd", "Te", "Te", "La", "Cu", "Cu", "Cd", "Cu", "Cu", "Cu", "Cu", "Cu", "Cu", "La", "La", "La", "La", "Cu", "Cu", "Cu", "Cu", "Cu", "Cu", "Cu", "Cu", "La", "La", "La", "La", "Cu", "Cu", "Cu", "Cu", "Cu", "Cu", "Cu", "Cu", "La", "La", "La", "La", "Cu", "Cu", "Cu", "Cu"], "cartesian_positions_angstrom": [[0.519, 4.428, -18.976], [-5.2, 6.104, -18.867], [-2.849, 9.343, -18.824], [2.801, 7.658, -18.831], [-2.038, 6.173, -18.445], [-5.796, 11.332, -18.373], [0.257, 9.489, -18.395], [-7.995, 7.991, -18.04], [-5.0, 8.489, -18.088], [-1.388, 3.295, -17.933], [-2.361, 11.509, -17.694], [0.916, 6.535, -17.664], [-5.405, 6.781, -16.564], [0.313, 4.463, -16.595], [2.633, 7.932, -16.118], [-2.941, 8.93, -15.932], [-5.914, 8.997, -15.712], [-4.233, 11.944, -15.736], [-0.742, 6.55, -15.746], [-5.063, 4.456, -15.619], [-2.074, 4.286, -15.242], [0.745, 2.472, -14.907], [0.501, 8.271, -14.22], [2.121, 5.17, -14.109], [-6.655, 6.677, -13.764], [-4.553, 9.36, -13.245], [-1.651, 9.731, -12.793], [-2.043, 6.572, -12.717], [-1.455, 2.359, -12.366], [-4.725, 12.563, -11.991], [-4.632, 5.164, -11.63], [-6.716, 9.445, -11.483], [0.277, 4.871, -11.422], [-2.321, 8.242, -9.644], [-2.366, 1.81, -9.322], [4.545, 6.656, -9.172], [-4.605, 6.59, -9.125], [-6.959, 8.167, -9.008], [0.0, 6.703, -9.129], [-4.664, 4.861, -6.933], [-4.584, 11.461, -6.996], [-0.006, 4.956, -6.95], [-2.31, 9.712, -7.068], [-6.941, 9.95, -6.823], [-2.308, 3.315, -6.898], [-2.32, 8.201, -4.639], [-6.959, 8.201, -4.639], [-2.32, 1.64, -4.639], [-4.639, 6.561, -4.639], [-9.278, 6.561, -4.639], [0.0, 6.561, -4.639], [-4.639, 4.92, -2.32], [-4.639, 11.481, -2.32], [0.0, 4.92, -2.32], [-2.32, 9.841, -2.32], [-6.959, 9.841, -2.32], [-2.32, 3.28, -2.32], [-2.32, 8.201, 0.0], [-6.959, 8.201, 0.0], [-2.32, 1.64, 0.0], [-4.639, 6.561, 0.0], [-9.278, 6.561, 0.0], [0.0, 6.561, 0.0], [-4.639, 4.92, 2.32], [-4.639, 11.481, 2.32], [0.0, 4.92, 2.32], [-2.32, 9.841, 2.32], [-6.959, 9.841, 2.32], [-2.32, 3.28, 2.32], [-2.32, 8.201, 4.639], [-6.959, 8.201, 4.639], [-2.32, 1.64, 4.639], [-4.639, 6.561, 4.639], [-9.278, 6.561, 4.639], [0.0, 6.561, 4.639], [-4.686, 4.86, 6.936], [-4.649, 11.448, 6.957], [0.073, 4.932, 6.939], [-2.359, 9.764, 7.009], [-6.93, 9.783, 6.966], [-2.285, 3.388, 6.829], [0.079, 6.823, 8.992], [-0.129, 0.163, 9.043], [-4.523, 6.32, 9.302], [-2.298, 1.943, 9.27], [-6.875, 8.106, 9.365], [-2.413, 8.23, 9.473], [-0.106, 5.445, 11.46], [-5.346, 12.013, 11.585], [-4.684, 4.421, 11.702], [-4.774, 9.211, 11.878], [-7.041, 6.515, 12.099], [-1.899, 3.006, 12.31], [-1.663, 7.979, 12.69], [0.622, 2.045, 13.853], [1.846, 5.067, 14.046], [-3.264, 10.868, 14.301], [-5.067, 7.955, 14.401], [1.04, 8.208, 14.757], [-1.522, 5.268, 14.951], [-4.728, 4.764, 15.091], [-7.275, 6.742, 15.398], [-5.199, 10.152, 15.783], [-2.652, 8.505, 15.877], [-4.98, 12.636, 15.957], [1.821, 2.674, 16.041], [2.619, 4.701, 17.17], [-2.829, 6.095, 17.22], [-0.518, 9.344, 17.337], [-8.497, 7.617, 17.486], [-1.85, 2.95, 17.42], [0.18, 6.442, 17.638], [-3.202, 11.238, 17.885], [-5.451, 7.922, 17.893], [-4.713, 4.965, 18.185], [3.332, 6.671, 18.198], [1.004, 3.37, 18.234], [-2.358, 8.18, 18.436], [1.872, 7.728, 19.866], [-0.484, 4.412, 19.868], [-6.171, 5.969, 20.018], [-3.836, 9.265, 20.082], [0.276, 1.436, 20.53], [2.561, 4.744, 20.484], [-3.072, 6.185, 20.459], [-0.68, 9.563, 20.473], [-2.334, 3.277, 20.953], [-0.062, 6.617, 20.893], [-5.895, 8.245, 20.909], [-3.592, 11.55, 20.901], [-4.988, 12.544, 22.71], [-7.289, 9.238, 22.717], [-3.778, 4.281, 22.789], [-1.518, 7.649, 22.707], [-6.504, 6.201, 23.122], [-4.228, 9.556, 23.092], [-0.746, 4.664, 23.206], [1.521, 7.93, 23.311], [-0.011, 1.629, 23.666], [2.322, 4.908, 23.646], [-3.45, 6.486, 23.696], [-1.134, 9.856, 23.738]]}, "structure_relaxed_in_r2scan": {"lattice_angstrom": [[4.639, 6.561, 0.0], [-9.278, 6.561, 0.0], [3.645, -3.282, 44.387]], "species": ["Cu", "Cu", "Cu", "Cu", "La", "La", "La", "La", "Cu", "Cu", "Cu", "Cu", "Cu", "Cu", "Cd", "La", "Cu", "Te", "Cu", "Te", "Cd", "Te", "Cd", "La", "La", "Cd", "Cd", "La", "La", "Te", "Te", "Cd", "Te", "Te", "Te", "Cd", "Cd", "Te", "Cd", "Te", "Te", "Te", "Cd", "Cd", "Cd", "Te", "Te", "Te", "Cd", "Cd", "Cd", "Te", "Te", "Te", "Cd", "Cd", "Cd", "Te", "Te", "Te", "Cd", "Cd", "Cd", "Te", "Te", "Te", "Cd", "Cd", "Cd", "Te", "Te", "Te", "Cd", "Cd", "Cd", "Te", "Te", "Te", "Cd", "Cd", "Cd", "Cd", "Cd", "Cd", "Te", "Te", "Te", "Te", "Te", "Te", "Cd", "La", "La", "La", "Te", "La", "Cd", "Cd", "Te", "Te", "La", "Cu", "Cu", "Cd", "Cu", "Cu", "Cu", "Cu", "Cu", "Cu", "La", "La", "La", "La", "Cu", "Cu", "Cu", "Cu", "Cu", "Cu", "Cu", "Cu", "La", "La", "La", "La", "Cu", "Cu", "Cu", "Cu", "Cu", "Cu", "Cu", "Cu", "La", "La", "La", "La", "Cu", "Cu", "Cu", "Cu"], "cartesian_positions_angstrom": [[0.548, 4.346, -19.019], [-5.188, 6.036, -18.973], [-2.845, 9.301, -18.904], [2.837, 7.603, -18.895], [-2.067, 6.12, -18.436], [-5.732, 11.285, -18.451], [0.224, 9.496, -18.394], [-8.0, 7.966, -18.193], [-4.977, 8.399, -18.154], [-1.421, 3.249, -17.961], [-2.374, 11.465, -17.787], [0.927, 6.48, -17.788], [-5.56, 6.697, -16.683], [0.271, 4.44, -16.634], [2.557, 7.889, -16.185], [-2.885, 8.893, -15.963], [-5.885, 8.937, -15.786], [-4.228, 11.851, -15.751], [-0.596, 6.594, -15.819], [-5.037, 4.493, -15.582], [-2.046, 4.286, -15.272], [0.784, 2.418, -15.01], [0.51, 8.291, -14.189], [2.118, 5.114, -14.11], [-6.683, 6.663, -13.776], [-4.588, 9.319, -13.299], [-1.643, 9.716, -12.768], [-2.012, 6.548, -12.789], [-1.399, 2.37, -12.435], [-4.747, 12.535, -11.973], [-4.639, 5.212, -11.622], [-6.761, 9.395, -11.493], [0.261, 4.882, -11.36], [-2.336, 8.308, -9.588], [-2.382, 1.837, -9.33], [4.497, 6.667, -9.184], [-4.597, 6.61, -9.156], [-6.982, 8.141, -8.975], [-0.031, 6.751, -9.133], [-4.659, 4.888, -6.917], [-4.602, 11.476, -6.976], [-0.018, 4.97, -6.94], [-2.307, 9.741, -7.078], [-6.958, 9.954, -6.853], [-2.318, 3.318, -6.928], [-2.32, 8.201, -4.639], [-6.959, 8.201, -4.639], [-2.32, 1.64, -4.639], [-4.639, 6.561, -4.639], [-9.278, 6.561, -4.639], [0.0, 6.561, -4.639], [-4.639, 4.92, -2.32], [-4.639, 11.481, -2.32], [0.0, 4.92, -2.32], [-2.32, 9.841, -2.32], [-6.959, 9.841, -2.32], [-2.32, 3.28, -2.32], [-2.32, 8.201, 0.0], [-6.959, 8.201, 0.0], [-2.32, 1.64, 0.0], [-4.639, 6.561, 0.0], [-9.278, 6.561, 0.0], [0.0, 6.561, 0.0], [-4.639, 4.92, 2.32], [-4.639, 11.481, 2.32], [0.0, 4.92, 2.32], [-2.32, 9.841, 2.32], [-6.959, 9.841, 2.32], [-2.32, 3.28, 2.32], [-2.32, 8.201, 4.639], [-6.959, 8.201, 4.639], [-2.32, 1.64, 4.639], [-4.639, 6.561, 4.639], [-9.278, 6.561, 4.639], [0.0, 6.561, 4.639], [-4.661, 4.95, 6.954], [-4.641, 11.434, 6.917], [0.049, 4.96, 6.935], [-2.307, 9.808, 6.992], [-6.96, 9.807, 6.967], [-2.305, 3.418, 6.83], [-0.006, 6.804, 9.077], [-0.115, 0.157, 9.015], [-4.465, 6.601, 9.229], [-2.334, 1.884, 9.174], [-6.917, 8.182, 9.334], [-2.326, 8.43, 9.5], [-0.013, 5.276, 11.433], [-5.334, 12.161, 11.6], [-4.193, 4.98, 11.698], [-4.63, 9.37, 11.999], [-6.942, 6.542, 12.075], [-1.862, 2.832, 12.25], [-2.048, 7.374, 12.798], [0.679, 2.015, 13.829], [1.887, 4.997, 14.071], [-3.208, 10.834, 14.187], [-5.07, 7.859, 14.474], [0.931, 8.11, 14.622], [-1.488, 5.043, 15.054], [-4.762, 4.64, 15.104], [-7.276, 6.645, 15.387], [-5.1, 10.105, 15.745], [-2.649, 8.546, 15.908], [-4.95, 12.55, 15.976], [1.912, 2.581, 16.032], [2.706, 4.583, 17.201], [-2.818, 6.087, 17.187], [-0.495, 9.292, 17.438], [-8.504, 7.578, 17.452], [-1.851, 2.903, 17.576], [0.265, 6.37, 17.682], [-3.18, 11.241, 17.945], [-5.48, 7.872, 17.94], [-4.634, 4.921, 18.257], [3.347, 6.593, 18.241], [1.026, 3.318, 18.252], [-2.384, 8.152, 18.45], [1.898, 7.674, 19.933], [-0.444, 4.376, 19.914], [-6.142, 5.942, 20.072], [-3.843, 9.24, 20.106], [0.288, 1.405, 20.566], [2.598, 4.698, 20.549], [-3.077, 6.221, 20.524], [-0.73, 9.549, 20.55], [-2.374, 3.295, 20.976], [-0.087, 6.606, 20.932], [-5.927, 8.249, 20.979], [-3.593, 11.529, 20.992], [-5.032, 12.552, 22.781], [-7.336, 9.242, 22.804], [-3.822, 4.295, 22.845], [-1.543, 7.632, 22.778], [-6.598, 6.262, 23.185], [-4.306, 9.569, 23.177], [-0.803, 4.659, 23.229], [1.495, 7.945, 23.292], [-0.077, 1.65, 23.764], [2.252, 4.927, 23.75], [-3.529, 6.519, 23.768], [-1.233, 9.891, 23.771]]}}], "notes_on_the_results": {"notes": ["at electron barriers under 0.12 eV the Fermi level is inside r²SCAN's own conduction band, whose electrons may hold the barrier up", "in all of its cells the two crystals have mixed, so the interface isn't abrupt: the barrier there is that of the mixed layer found, and not of the contact's own crystal and face, and the interface energy includes the heat of that reaction, as far as this thin cell and short search let it go", "the search could add or remove atoms at the chemical potentials given, as if from a reservoir, and the interface energy includes what that gained; had the two crystals been their only source, with pure elements left over, the same cells would give −0.78 J/m², or less if those elements reacted in turn", "the calculated gap is 0.2 to 0.4 eV narrower than the measured one"]}, "run_times": ["structure search with the learned potential PET-MAD, 2 runs (139 to 142 atoms): 672 to 693 s each on 16 vCPUs (AMD EPYC).", "r²SCAN relaxation in our DFT code, 2 runs (139 to 142 atoms): 409 to 521 s each on 16 vCPUs (AMD EPYC).", "r²SCAN single point in our DFT code (139 atoms): 555 s on 60 vCPUs (AMD EPYC).", "r²SCAN single point in our DFT code (142 atoms): 120 s on 60 vCPUs (AMD EPYC)."]}